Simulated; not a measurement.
{"formula": "V3AsN", "space_group": "Cmcm", "property": "magnetic moments under pressure", "method": {"name": "r²SCAN, from cells of slightly less and more volume with the shape and atoms relaxed, at 0 K", "program": "dft", "known_error": "In our tests of r²SCAN on three strongly magnetic metals, the net moment's fall with pressure was within 12% of the measured one in two of them, but three times too small in YFe₂, and in 29 crystals whose d ln m/d ln V was 1 or more, another meta-GGA found no magnetic order in half, and typically differed by a factor of two in the rest."}, "notes": ["The remaining notes are on the crystal's structure and ground state.", "r²SCAN can give a metal moments that are too large, or that the real one lacks, and can choose the wrong order."], "values": {"log_moment_slope_with_log_volume": 5.5, "hydrostatic_bulk_modulus_GPa": 152}, "structure": {"cell": {"a": 3.239, "b": 9.996, "c": 7.494}, "sites": [["V", "4c", 0, 0.0435, 0.25], ["V", "8f", 0, 0.3799, 0.0519], ["As", "4c", 0, 0.7412, 0.25], ["N", "4a", 0, 0, 0]], "relaxed_in": "r²SCAN", "starting_structure": "a calculated one from the Materials Project"}, "ground_state": {"method": "r²SCAN", "program": "dft", "energy_above_hull_meV_per_atom": 61, "magnetic_order": "antiferromagnetic"}, "notes_on_the_results": {"notes": ["With 2% less and more volume (steps of 0.02 in ln V), and the shape and atoms relaxed, in the same magnetic order, the pressure changes by +3.15 and −2.93 GPa, which is a bulk modulus of 152 GPa. Each 1% of volume changes a by 0.30%, b by 0.60% and c by 0.10%.", "The integral of the spin density's size, which is 0.53 μB per atom, changes by −11.91% when squeezed and by +10.08% when stretched, so d ln m/d ln V is 5.50."]}, "run_times": {"this_property": ["r²SCAN relaxation in a fixed cell, 8 runs (10 atoms, 750 k-points, spin-polarised): from 48 s (3 steps) to 68 s (4 steps) on 16 vCPUs (AMD EPYC), summing to 7.3 min."]}}